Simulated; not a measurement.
{"formula": "Ag2CuPTe4", "space_group": "I-4", "property": "phonon spectrum", "method": {"name": "harmonic phonons by finite displacements in r²SCAN+rVV10", "program": "The DFT code for the forces and phonopy 4.13 for the interpolation, with our own scripts for the force constants and sums", "known_error": "In our tests on crystals that r²SCAN makes metals without moments, the entropy at 298 K was typically 2% from the measured one and at worst 13% too low (13 crystals), the highest optical frequency at Γ, without any longitudinal shift, typically 4% and at worst 14% (14), and the zone's boundary wasn't tested."}, "notes": ["The force constants are from frozen waves at 4 distinct wavevectors, on a superlattice that is at least 12 Å across. The softest waves were calculated again with more k-points.", "The electrons are smeared by 0.15 eV, which weakens any anomaly that comes from the Fermi surface.", "The sums over the modes are given whether or not the crystal survives to each temperature, and leave out anharmonicity, thermal expansion and the electrons' part.", "The k-points can move a metal's low modes far: in our tests a denser mesh raised one by half in one metal, and made a large imaginary one real in another.", "An instability that the Fermi surface causes between the calculated wavevectors could be missed, as could a weak one to a uniform strain.", "The Debye temperature is that of a Debye spectrum with the same mean frequency, and can lie far from the usual one, which rests on the sound waves.", "A negative frequency is an imaginary one.", "Wavevectors q are in the reciprocal axes of the conventional cell.", "The values leave out spin–orbit coupling.", "The remaining notes are on the crystal's structure and ground state.", "r²SCAN+rVV10 puts Cu's and Ag's filled d levels too high, so such a compound's gap is typically 0.6 to 1.1 eV too narrow, and can close."], "caution": "Some of these results are doubtful; see the notes after them.", "values": {"has_imaginary_modes": false, "highest_frequency_cm-1": 315, "optical_frequencies_at_gamma_cm-1": [11, 11, 44, 64, 67, 67, 111, 111, 120, 124, 129, 132, 141, 141, 141, 179, 179, 182, 293, 293, 307], "frequencies_at_zone_boundary_cm-1": {"q = (0, 0, 1)": [21, 21, 34, 34, 35, 50, 59, 59, 87, 90, 113, 113, 120, 134, 139, 139, 141, 148, 180, 180, 180, 306, 313, 313], "q = (1/2, 0, 1/2)": [24, 30, 35, 38, 47, 56, 63, 65, 86, 90, 99, 108, 124, 130, 134, 138, 143, 153, 179, 181, 183, 297, 302, 306], "q = (1/2, 1/2, 0)": [24, 28, 30, 31, 35, 43, 55, 62, 95, 103, 106, 114, 120, 127, 131, 140, 148, 151, 179, 179, 182, 300, 310, 315]}, "dispersion_cm-1": {"(ζ, 0, 0)": {"ζ = 0": [0, 0, 0, 11, 11, 44, 64, 67, 67, 111, 111, 120, 124, 129, 132, 141, 141, 141, 179, 179, 182, 293, 293, 307], "ζ = 1/4*": [15, 21, 24, 26, 42, 46, 62, 65, 69, 102, 103, 121, 123, 130, 133, 137, 142, 147, 179, 180, 182, 295, 297, 303], "ζ = 1/2*": [27, 31, 32, 38, 46, 57, 59, 68, 83, 93, 97, 112, 121, 131, 134, 138, 143, 153, 178, 181, 183, 298, 302, 305], "ζ = 3/4*": [27, 30, 33, 36, 41, 51, 57, 62, 89, 97, 105, 106, 124, 129, 133, 139, 143, 153, 179, 181, 181, 302, 309, 311], "ζ = 1": [21, 21, 34, 34, 35, 50, 59, 59, 87, 90, 113, 113, 120, 134, 139, 139, 141, 148, 180, 180, 180, 306, 313, 313]}, "(ζ, ζ, 0)": {"ζ = 0": [0, 0, 0, 11, 11, 44, 64, 67, 67, 111, 111, 120, 124, 129, 132, 141, 141, 141, 179, 179, 182, 293, 293, 307], "ζ = 1/8*": [3, 17, 18, 23, 32, 45, 63, 66, 68, 103, 110, 121, 124, 130, 132, 138, 142, 145, 179, 179, 182, 293, 296, 305], "ζ = 1/4*": [13, 28, 29, 32, 42, 55, 61, 62, 70, 98, 107, 118, 124, 128, 134, 138, 144, 148, 179, 180, 182, 295, 303, 304], "ζ = 3/8*": [21, 30, 31, 35, 39, 46, 54, 64, 86, 101, 106, 114, 123, 126, 133, 139, 146, 150, 179, 179, 182, 298, 307, 311], "ζ = 1/2": [24, 28, 30, 31, 35, 43, 55, 62, 95, 103, 106, 114, 120, 127, 131, 140, 148, 151, 179, 179, 182, 300, 310, 315]}, "(0, 0, ζ)": {"ζ = 0": [0, 0, 0, 11, 11, 44, 64, 67, 67, 111, 111, 120, 124, 129, 132, 141, 141, 141, 179, 179, 182, 293, 293, 307], "ζ = 1/4*": [-3, -3, 18, 18, 22, 43, 63, 66, 66, 111, 111, 120, 121, 130, 133, 141, 141, 142, 179, 179, 182, 296, 296, 307], "ζ = 1/2*": [11, 11, 26, 26, 38, 43, 63, 64, 64, 112, 112, 114, 120, 131, 137, 140, 140, 145, 180, 180, 181, 303, 303, 307], "ζ = 3/4*": [18, 18, 32, 32, 36, 50, 60, 60, 72, 103, 113, 113, 120, 133, 139, 139, 140, 147, 180, 180, 180, 306, 310, 310], "ζ = 1": [21, 21, 34, 34, 35, 50, 59, 59, 87, 90, 113, 113, 120, 134, 139, 139, 141, 148, 180, 180, 180, 306, 313, 313]}}, "density_of_states": {"bin_width_cm-1": 20, "percent_of_modes": [2, 16, 10, 7, 6, 9, 16, 9, 6, 6, 0, 0, 0, 0, 2, 10]}, "mean_frequency_cm-1": 125, "mean_frequency_by_element_cm-1": {"Ag": 79, "Cu": 134, "P": 280, "Te": 107}, "debye_temperature_of_the_mean_frequency_K": 239, "widest_gap_cm-1": 110, "branch_groups": [{"branches": 18, "range_cm-1": [0, 154], "kinetic_energy_percent": {"Te": 58, "Ag": 33}}, {"branches": 3, "range_cm-1": [178, 183], "kinetic_energy_percent": {"Cu": 56, "Te": 42}}, {"branches": 3, "range_cm-1": [293, 315], "kinetic_energy_percent": {"P": 90}}], "zero_point_energy_meV_per_atom": 23.2, "vibrational_free_energy_meV_per_atom": {"50 K": 21, "100 K": 13, "200 K": -16, "298 K": -57, "600 K": -226, "1000 K": -510}, "vibrational_entropy_J_per_K_mol_atoms": {"50 K": 9.9, "100 K": 20.6, "200 K": 35.2, "298 K": 44.6, "600 K": 61.6, "1000 K": 74.3}, "isochoric_heat_capacity_J_per_K_mol_atoms": {"50 K": 12.0, "100 K": 18.7, "200 K": 22.8, "298 K": 23.9, "600 K": 24.7, "1000 K": 24.8}, "isochoric_specific_heat_at_298_K_J_per_g_K": 0.233, "mean_on_site_force_constant_N_per_m": {"Ag": 53, "Cu": 80, "P": 152, "Te": 112}, "rms_displacement_along_one_axis_at_298_K_Å": null, "rms_displacement_along_one_axis_at_0_K_Å": null, "rms_displacement_by_axis_at_298_K_Å": null}, "structure": {"cell": {"a": 6.273, "c": 11.466}, "sites": [["Ag", "2a", 0, 0, 0], ["Ag", "2c", 0, 0.5, 0.25], ["Cu", "2b", 0, 0, 0.5], ["P", "2d", 0, 0.5, 0.75], ["Te", "8g", 0.2169, 0.2558, 0.6222]], "relaxed_in": "r²SCAN+rVV10", "starting_structure": "a calculated one from the Alexandria database"}, "ground_state": {"method": "r²SCAN+rVV10", "program": "dft", "energy_above_hull_meV_per_atom": 88, "magnetic_order": "none"}, "notes_on_the_results": {"notes": ["No mode is imaginary at the wavevectors that were calculated. Between them the interpolation dips to 4i cm⁻¹ in a few modes, which is probably its own error.", "The zone's boundary is listed only where a wave doubles the cell. The softest mode there has 51% of its kinetic energy on Ag and 47% on Te, and moves the atoms mostly perpendicular to c. Ag moves furthest.", "The displacements are unsettled and may be far off, and the sums at 50 to 200 K are less sure than the rest, since they rest on the longest waves, which the interpolation makes too soft.", "It's calculated as a metal, without LO–TO splitting, so if the real crystal has a gap, the top of each band of modes may be too low.", "The dispersion's lines are in the reciprocal axes of the conventional cell, and run from Γ up to the wave that doubles the primitive cell. A point with * is interpolated, which is least sure for the lowest branches, and can make a real mode imaginary. Here the interpolation may well make the lowest modes too soft."]}, "run_times": {"this_property": ["r²SCAN+rVV10 single point, 92 runs: from 17 s (8 atoms, 8×8×8 k-mesh) to 3.1 min (16 atoms, 512 k-points) on 16 vCPUs, summing to 2.4 h.", "phonopy, phonon spectrum and thermal properties from given force constants (8 atoms): 2 s on 4 vCPUs (AMD EPYC).", "phonopy, phonon density of states from given force constants (8 atoms): 2 s on 4 vCPUs (AMD EPYC).", "phonopy, phonon dispersion from given force constants (8 atoms): 2 s on 4 vCPUs (AMD EPYC).", "Together these used 38 vCPU-hours."]}}